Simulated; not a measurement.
{"formula": "MgSc2Ta3N6", "space_group": "C2/m", "property": "orbital make-up of the electronic states", "method": {"name": "r²SCAN, with Löwdin's projections of the states", "program": "our DFT code", "known_error": "In our tests on 61 crystals, our DFT code and VASP agreed within 0.05 eV on a centre and 1 point on a share nine times in ten, but another choice of orbitals often changes a share by 10 to 60% of itself, and typically moves a centre by 0.1 eV, or by 0.3 for an early metal's d and 0.7 for a metal's p."}, "notes": ["Our DFT code projects the states on free atoms' orbitals, made orthogonal by Löwdin's method, and our own script averages over energy, so counts and shares are approximate.", "A shell's centre is the mean energy of the middle 80% of its filled states, over all its element's atoms, and its marks are the means around their 10% and 90% points. Its count includes its share of the bonds, so a formally empty shell has one too.", "What a shell has below the lowest energy that is counted, as in the 2s bands of N, O and F, is left out, so its count can be short.", "Energies are from the Fermi level, and states are counted down to −12 eV. A shell may have gaps between its marks, so its centre is a mean and needn't be a level. Weight in a distant band can pull a mark far out, and the centre too.", "Densities of states are of both spins, and are converged to about 5%, except beside narrow peaks and in dips. Those at the Fermi level are averaged over about 0.1 eV, so beside a steep edge they take in its tail.", "The rest of the states lies in shells that aren't named, such as most elements' outer s, or in no orbital, as between the atoms. Most metals' empty p shells aren't projected on, so their neighbours' counts and shares take in part of that weight.", "The d shell of Sc is wide enough to take in part of the neighbours' states, so its weight in the filled states and at the Fermi level can be too high.", "These states are calculated without spin–orbit coupling, which would split Ta 5d."], "structure": {"cell": {"a": 5.336, "b": 9.288, "c": 5.468, "beta": 108.85}, "sites": [["Mg", "2a", 0, 0, 0], ["Sc", "4g", 0, 0.3342, 0], ["Ta", "2d", 0, 0.5, 0.5], ["Ta", "4h", 0, 0.154, 0.5], ["N", "4i", 0.2471, 0, 0.7578], ["N", "8j", 0.2494, 0.3341, 0.7397]], "relaxed_in": "r²SCAN", "starting_structure": "a calculated one from the Alexandria database"}, "values": {"filled_shells": {"Sc 3d": {"electrons_per_atom": 1.6, "centre_eV": -4.31, "lower_mark_eV": -7.0, "upper_mark_eV": -0.7}, "Ta 5d": {"electrons_per_atom": 3.2, "centre_eV": -4.44, "lower_mark_eV": -7.4, "upper_mark_eV": -0.4}, "N 2p": {"electrons_per_atom": 4.3, "centre_eV": -5.28, "lower_mark_eV": -7.2, "upper_mark_eV": -3.3}}, "states_at_the_fermi_level_per_eV_per_atom": 0.26, "mean_states_per_eV_per_atom_in_ranges_from_the_fermi_level": {"−1.5 to 0 eV": 0.23, "−0.3 to 0 eV": 0.3, "0 to 0.3 eV": 0.2, "0 to 1.5 eV": 0.26}, "shares_at_the_fermi_level_percent": {"Ta 5d": 65, "N 2p": 20, "Sc 3d": 12, "the rest": 3}, "states_at_the_fermi_level_per_eV_per_atom_of_its_element": {"Sc 3d": 0.19, "Ta 5d": 0.69, "N 2p": 0.1}}, "ground_state": {"method": "r²SCAN", "program": "our DFT code", "energy_above_hull_meV_per_atom": 112, "magnetic_order": "none"}, "notes_on_the_results": {"notes": ["Within 1.5 eV of the Fermi level the density of states, per eV and atom and averaged over about 0.1 eV, is highest (0.43) at +1.40 eV. Within 1.5 eV of the Fermi level it is lowest (0.098) at +0.55 eV."]}, "run_times": {"this_property": ["Our DFT code, r²SCAN single point with density of states (12 atoms, 448 k-points, 2,925-point k-mesh for the density of states): 57 s on 16 vCPUs (Intel Xeon)."]}}